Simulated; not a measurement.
{"material": "amorphous InGaZnO₄", "defect": "Ta in place of In", "method": "These results are calculated by density functional theory, in the hybrid HSE06 unless a key names another functional. The film is modelled by 6 periodic cells, with no surface, which were chosen from 8 for a low energy and a wide gap. First the learned potential PET-MAD-S 1.6 quenched them from the melt at about 60 K/ps, with springs to keep hot anions from pairing. r²SCAN then aged each by keeping whichever of over 100 local disturbances lowered it, and r²SCAN+rVV10 relaxed it to zero stress. Plain r²SCAN then relaxed its atoms once more. Each site is a random In atom of a cell. The film only relaxes about the defect, and isn't melted or annealed with it, so an impurity that was there during growth may be bonded otherwise. Our plane-wave PAW DFT code relaxed each charge at fixed volume and spin, first in r²SCAN (500 eV) from distorted starts and from the neighbouring charges' structures, and then in HSE06 (450 eV) from the best of those, at the k-point (¼, ¼, ¼), with Γ too for the band edges. Spin–orbit coupling and zero-point motion are left out. Charged cells have Kumagai and Oba's correction, and vertical levels that of Gake et al., both in our own code, with the film's dielectric constants from perturbation theory in r²SCAN, at Γ in one to three of its cells.", "known_error": "In our tests, mostly on vacancies, H and main-group guests in oxides and nitrides, a site's thermodynamic level in HSE06 moved by 0.05 eV in VASP at the same structures (root mean square), by 0.2 in a cell four times as large, and by 0.2 with 60% more starts, which moved a mean of six sites by 0.1. Most hardly moved, and a few by 1 eV or more. Those starts moved HSE06's vertical levels by 0.4 eV, and formation energies in both HSE06 and r²SCAN by 0.2, apart from two sites in Si₃N₄. Where we compared them, HSE06's gaps of such cells lay from about 1.5 eV under measured ones (SiO₂ and AlN) to about 1 over (Nb₂O₅), so whether a level near an edge is in a real film's gap isn't settled.", "check_against_measurements": "In HSE06, eleven vertical levels in amorphous oxides were 0.9 eV from measured absorption, photoemission and detrapping energies (root mean square), which misses our bar of 0.6, though an absorption also has the attraction that these leave out. The error in a change was 1.2 eV, against 2.1 for predicting none. HSE06's thermodynamic levels in two silicate glasses failed against redox potentials in melts: under 80% of pairs were in order, and changes were worse than predicting none. A melt compensates each charge and these cells don't, and the errors follow the defect's charge, by about 1 eV for each unit.", "definitions": "A level is the Fermi level at which two relaxed charges are equal in energy, whatever barrier lies between them. A vertical level keeps the atoms of its first charge, and has no attraction between electron and hole. Each method's edges are its own highest filled and lowest empty levels of the same cell with nothing added. They can be tail states, and they and the film's own traps can lie on the miscoordinated atoms that a fast quench leaves. U is the level at which a charge gains an electron less that at which it loses one. It is given only at sites where every carrier is on or beside the defect, and the spin on the Ta changes in both steps with no bond between anions made or broken, so its mean needn't be the difference of the mean levels. A carrier counts as spread if under about half of it lies in a sphere of 15 atoms' volume. So small a cell can't hold a shallow, hydrogen-like state. A state with no unpaired electron is spin-restricted. Each method has its own state of each charge, which is the lowest that it found, except that one with a spread carrier has to be 0.7 eV lower to count, and one with a carrier trapped elsewhere 0.5 eV. Charges that weren't tried can be lower, as the film itself can trap further carriers. A bond is any contact within 0.45 Å of the covalent radii's sum that no third atom bridges at over 80°. Formation energies have the Fermi level at the method's own valence edge, and exchange atoms with bcc Ta and tetragonal In. They leave out what the glass itself gained, where undoing the defect shows a gain. If the Ta held all the change, its formal valence would be the charge plus 3. An atom's spin or share is that in its Voronoi cell.", "charges_tried": ["+2", "+1", "0", "−1"], "site": "1 of 6", "place_angstrom": [0.57, 8.9, 2.4], "bonds_of_the_In_that_was_there_in_r2scan": "O at 2.09, O at 2.13, O at 2.17, O at 2.20, O at 2.25 Å", "the_host_cells_atoms_by_number_of_bonds_in_r2scan": {"Ga": {"4": 6, "5": 8, "6": 1}, "In": {"5": 6, "6": 9}, "O": {"2": 1, "3": 20, "4": 38, "5": 1}, "Zn": {"4": 11, "5": 3, "6": 1}}, "structure_before_relaxing_made_from_the_r2scan_host": {"lattice_angstrom": [[10.942, -0.154, -0.306], [-0.154, 10.827, 0.158], [-0.302, 0.157, 10.75]], "positions_angstrom": {"Ga1": [3.92, 10.62, 8.98], "Ga2": [4.67, 2.75, 1.48], "Ga3": [8.18, 0.43, 5.32], "Ga4": [5.01, 9.77, 6.33], "Ga5": [0.41, 10.18, 9.8], "Ga6": [4.98, 7.7, 8.51], "Ga7": [7.88, 6.59, 10.1], "Ga8": [2.89, 10.76, 1.01], "Ga9": [5.82, 5.01, 3.67], "Ga10": [0.45, 5.38, 10.34], "Ga11": [8.26, 3.6, 6.56], "Ga12": [8.92, 6.56, 2.73], "Ga13": [6.26, 7.88, 3.9], "Ga14": [7.44, 6.81, 6.64], "Ga15": [8.37, 9.06, 1.46], "In16": [-0.2, 1.94, 5.29], "In17": [5.55, 2.37, 5.08], "In18": [5.66, 10.84, 2.97], "In19": [5.35, 5.43, 0.11], "In20": [1.69, 7.91, 7.05], "In21": [1.86, 0.28, 6.72], "In22": [2.35, 1.67, 3.27], "In23": [3.07, 6.03, 2.58], "In24": [0.12, 4.09, 2.6], "In25": [2.75, 7.51, -0.29], "In26": [2.45, 4.02, 5.53], "In27": [7.82, 9.44, 8.82], "In28": [8.68, 3.73, 10.2], "In29": [10.15, 1.23, 0.97], "O30": [9.84, 9.07, 9.24], "O31": [10.08, 5.34, 3.38], "O32": [4.79, 6.64, 4.02], "O33": [7.09, 9.92, 10.76], "O34": [3.82, 6.34, 9.24], "O35": [3.52, 3.52, 7.54], "O36": [9.29, 3.31, 8.1], "O37": [1.39, 9.42, 11.23], "O38": [9.79, 8.13, 3.26], "O39": [4.58, 4.26, 5.17], "O40": [9.6, 5.67, 9.81], "O41": [1.33, 4.12, 9.21], "O42": [6.87, 3.57, 4.03], "O43": [8.33, 0.29, 7.45], "O44": [0.33, 1.56, 7.42], "O45": [2.93, 1.9, 1.26], "O46": [1.66, 6.07, 0.93], "O47": [4.3, 7.04, 1.15], "O48": [4.81, 9.42, 4.46], "O49": [6.53, 3.07, 7.01], "O50": [3.78, 11.0, 7.17], "O51": [2.11, 4.25, 3.4], "O52": [8.77, 2.26, 5.42], "O53": [2.21, -0.34, 2.62], "O54": [9.93, 10.03, 1.48], "O55": [2.04, 1.89, 5.3], "O56": [8.43, 5.36, 6.09], "O57": [6.29, 0.52, 5.81], "O58": [7.02, 4.96, 10.36], "O59": [2.82, 0.84, 9.75], "O60": [5.72, 6.28, 7.21], "O61": [6.14, 7.41, 10.08], "O62": [4.22, 3.69, 10.53], "O63": [6.76, 8.94, 2.45], "O64": [2.45, 5.96, 6.43], "O65": [1.06, 6.87, 9.0], "O66": [7.18, 8.17, 5.47], "O67": [4.83, 4.52, 2.15], "O68": [5.95, 9.24, 7.88], "O69": [6.26, 1.79, 1.43], "O70": [7.18, 6.3, 3.23], "O71": [4.48, 1.68, 3.42], "O72": [1.47, 9.47, 5.53], "O73": [0.13, 1.08, 10.25], "O74": [8.47, 7.42, 11.72], "O75": [7.66, 0.65, 3.5], "O76": [-0.36, 7.47, 6.56], "O77": [9.75, 10.63, 5.23], "O78": [3.97, 8.96, 9.68], "O79": [1.44, 9.65, 8.36], "O80": [11.18, 1.84, 2.84], "O81": [5.44, 1.08, 9.13], "O82": [4.58, 10.18, 1.33], "O83": [0.31, 4.06, 5.92], "O84": [2.0, 7.68, 3.3], "O85": [8.15, 7.33, 8.29], "O86": [9.11, 3.06, 1.6], "O87": [3.84, 8.24, 6.88], "O88": [8.72, 1.49, -0.64], "O89": [0.32, 3.55, 0.58], "Zn90": [0.23, 3.51, 7.78], "Zn91": [1.79, 2.4, -0.31], "Zn92": [9.68, 1.3, 8.42], "Zn93": [5.19, 4.44, 7.19], "Zn94": [7.72, 2.47, 2.73], "Zn95": [6.65, 0.99, 10.67], "Zn96": [2.66, 5.19, 8.29], "Zn97": [6.65, 1.21, 7.69], "Zn98": [10.31, 8.85, 5.02], "Zn99": [5.57, 8.6, 0.63], "Zn100": [10.29, 5.62, 5.32], "Zn101": [4.0, 2.49, 9.1], "Zn102": [2.89, 9.17, 4.14], "Zn103": [4.2, 6.64, 5.83], "Zn104": [10.15, 7.34, 8.29], "Ta105": [0.57, 8.9, 2.4]}}, "gap_in_hse06_ev": 2.77, "gap_in_r2scan_ev": 1.57, "levels": [{"charges": "+2/+1", "above_valence_edge_in_hse06_ev": null, "below_conduction_edge_in_hse06_ev": null, "notes_on_hse06": ["Here there is no value, as a carrier is spread over the cell at charge +1."]}, {"charges": "+1/0", "above_valence_edge_in_hse06_ev": null, "below_conduction_edge_in_hse06_ev": null, "notes_on_hse06": ["Here there is no value, as a carrier is spread over the cell at charge +1."]}, {"charges": "0/−1", "above_valence_edge_in_hse06_ev": null, "below_conduction_edge_in_hse06_ev": null, "notes_on_hse06": ["Here there is no value, as a carrier is spread over the cell at charge −1."]}, {"charges": "+2/0", "above_valence_edge_in_hse06_ev": 3.17, "below_conduction_edge_in_hse06_ev": -0.4, "above_valence_edge_in_r2scan_ev": 2.27, "notes_on_hse06": ["Here it lies above the conduction edge, so charge 0 is at best metastable.", "Here a carrier lies mainly on the film's atoms beyond the defect's first neighbours at charge 0, in a trap that the film has anyway or that the defect made."]}], "states_in_hse06": [{"charge": "+2", "unpaired_electrons": 0, "lowest_of_the_charges_tried_at_fermi_levels": "throughout the gap", "formation_energy_in_r2scan_ev": -6.6, "correction_included_in_hse06_ev": 0.6, "bonds_of_the_added_Ta": "O at 1.86, O at 1.87, O at 1.94, O at 1.97, O at 2.26 Å", "other_minima": [{"uncorrected_energy_over_this_in_hse06_ev": 0.09, "unpaired_electrons": 0}], "unpaired_electrons_tried_in_either_method": [0], "starts": {"HSE06": 2, "r²SCAN": 10}, "largest_force_ev_per_angstrom": 0.019, "relaxed_positions_of_atoms_that_moved_over_0.15_angstrom": {"Ga13": [6.47, 7.96, 3.95], "In23": [3.05, 5.78, 2.48], "O37": [1.5, 9.46, 11.1], "O38": [10.03, 8.0, 3.48], "O46": [1.79, 6.01, 0.88], "O47": [4.24, 7.17, 1.31], "O48": [5.06, 9.32, 4.42], "O53": [1.92, -0.21, 2.51], "O54": [10.04, 9.96, 1.86], "O66": [7.58, 8.11, 5.47], "O68": [5.96, 9.15, 7.74], "O72": [1.18, 9.58, 5.21], "O79": [1.37, 9.65, 8.22], "O82": [4.36, 9.98, 1.64], "O84": [1.99, 7.85, 3.16], "Zn98": [9.54, 8.69, 5.35], "Zn102": [3.84, 8.51, 2.92], "Ta105": [0.72, 9.19, 3.45]}}, {"charge": "+1", "unpaired_electrons": 1, "carriers": "some spread over the cell", "bonds_of_the_added_Ta": "O at 1.86, O at 1.86, O at 1.93, O at 1.97, O at 2.25 Å", "atoms_with_most_spin": [{"atom": "In23", "spin": 0.04, "from_the_added_atom_angstrom": 4.3, "bonds": "O at 2.05, O at 2.09, O at 2.18, O at 2.21, O at 2.43 Å"}], "unpaired_electrons_tried_in_either_method": [1], "starts": {"HSE06": 3, "r²SCAN": 10}, "largest_force_ev_per_angstrom": 0.008, "relaxed_positions_of_atoms_that_moved_over_0.15_angstrom": {"Ga13": [6.47, 7.96, 3.95], "In23": [3.04, 5.77, 2.48], "In29": [10.2, 1.1, 1.04], "O37": [1.5, 9.46, 11.1], "O38": [10.02, 8.0, 3.49], "O47": [4.24, 7.17, 1.32], "O48": [5.05, 9.33, 4.41], "O53": [1.92, -0.21, 2.52], "O54": [10.05, 9.95, 1.86], "O66": [7.57, 8.12, 5.47], "O68": [5.96, 9.16, 7.74], "O72": [1.18, 9.57, 5.21], "O82": [4.36, 9.98, 1.64], "O84": [1.97, 7.86, 3.15], "Zn98": [9.54, 8.69, 5.35], "Zn102": [3.84, 8.51, 2.92], "Ta105": [0.71, 9.2, 3.45]}}, {"charge": "0", "unpaired_electrons": 0, "carriers": "some trapped elsewhere in the film", "formation_energy_in_r2scan_ev": -2.07, "bonds_of_the_added_Ta": "O at 1.80, O at 1.86, O at 1.96, O at 1.98, O at 2.16 Å", "shortest_new_or_shortened_unbridged_contacts_between_the_films_cations": ["In23–Zn103 at 2.75 Å"], "trapped_pairs": [{"what": "a pair of electrons", "mainly_on": [{"atom": "In23", "share": 0.24, "from_the_added_atom_angstrom": 4.4, "bonds": "O at 2.13, O at 2.16, O at 2.36, O at 2.47, Zn at 2.75, Zn at 2.76 Å"}, {"atom": "Zn103", "share": 0.16, "from_the_added_atom_angstrom": 4.6, "bonds": "O at 1.96, O at 2.02, O at 2.06, In at 2.75 Å"}]}], "other_minima": [{"uncorrected_energy_over_this_in_hse06_ev": 0.2, "unpaired_electrons": 0, "carriers": "some spread over the cell"}, {"uncorrected_energy_over_this_in_hse06_ev": 0.75, "unpaired_electrons": 2, "carriers": "some away from the defect"}], "unpaired_electrons_tried_in_either_method": [0, 2], "starts": {"HSE06": 5, "r²SCAN": 21}, "largest_force_ev_per_angstrom": 0.018, "relaxed_positions_of_atoms_that_moved_over_0.15_angstrom": {"Ga4": [4.88, 9.66, 6.22], "Ga9": [6.1, 5.14, 3.6], "Ga12": [9.15, 6.66, 2.6], "Ga13": [6.65, 7.93, 3.97], "Ga15": [8.45, 9.14, 1.35], "In20": [1.7, 7.77, 7.2], "In22": [2.34, 1.84, 3.22], "In23": [3.01, 5.79, 2.8], "In25": [2.81, 7.53, -0.12], "O31": [10.23, 5.44, 3.36], "O32": [5.67, 6.52, 4.74], "O34": [3.8, 6.39, 9.39], "O37": [1.54, 9.5, 11.01], "O38": [9.94, 8.15, 3.44], "O39": [4.42, 4.15, 5.14], "O46": [1.93, 5.9, 0.97], "O47": [4.38, 7.24, 1.34], "O48": [5.04, 9.21, 4.35], "O51": [2.01, 3.99, 3.43], "O53": [1.77, 0.02, 2.32], "O54": [9.96, 10.08, 1.77], "O58": [7.12, 5.0, 10.51], "O60": [5.81, 6.21, 7.48], "O62": [4.41, 3.73, 10.54], "O63": [6.91, 9.02, 2.43], "O65": [1.08, 6.94, 9.16], "O66": [7.72, 8.15, 5.49], "O68": [5.96, 9.07, 7.67], "O70": [7.39, 6.4, 2.97], "O72": [1.18, 9.76, 5.08], "O74": [8.66, 7.55, 11.64], "O79": [1.39, 9.64, 8.18], "O82": [4.31, 9.99, 1.64], "O84": [1.74, 8.19, 2.83], "O87": [3.73, 8.15, 6.7], "Zn93": [5.1, 4.53, 7.0], "Zn96": [2.76, 5.14, 8.4], "Zn97": [6.52, 1.24, 7.57], "Zn98": [9.64, 8.68, 5.39], "Zn102": [3.73, 8.46, 2.89], "Zn103": [3.79, 6.73, 5.26], "Ta105": [0.57, 9.45, 3.35]}}, {"charge": "−1", "unpaired_electrons": 1, "carriers": "some spread over the cell", "bonds_of_the_added_Ta": "O at 1.80, O at 1.87, O at 1.96, O at 1.98, O at 2.15 Å", "shortest_new_or_shortened_unbridged_contacts_between_the_films_cations": ["In23–Zn103 at 2.74 Å"], "atoms_with_most_spin": [{"atom": "In29", "spin": 0.03, "from_the_added_atom_angstrom": 3.6, "bonds": "O at 2.07, O at 2.15, O at 2.19, O at 2.20, O at 2.26, O at 2.49 Å"}], "unpaired_electrons_tried_in_either_method": [1, 3], "starts": {"HSE06": 2, "r²SCAN": 14}, "largest_force_ev_per_angstrom": 0.019, "relaxed_positions_of_atoms_that_moved_over_0.15_angstrom": {"Ga4": [4.88, 9.66, 6.22], "Ga9": [6.1, 5.13, 3.62], "Ga12": [9.14, 6.65, 2.61], "Ga13": [6.65, 7.93, 3.97], "Ga15": [8.45, 9.13, 1.35], "In20": [1.7, 7.77, 7.19], "In21": [1.81, 0.24, 6.58], "In22": [2.34, 1.84, 3.22], "In23": [3.01, 5.79, 2.81], "In25": [2.81, 7.53, -0.12], "O31": [10.23, 5.44, 3.37], "O32": [5.68, 6.52, 4.76], "O34": [3.81, 6.39, 9.39], "O37": [1.54, 9.5, 11.02], "O38": [9.94, 8.14, 3.44], "O39": [4.43, 4.16, 5.14], "O46": [1.94, 5.9, 0.97], "O47": [4.39, 7.24, 1.34], "O48": [5.04, 9.2, 4.35], "O51": [2.01, 3.99, 3.43], "O53": [1.79, 0.0, 2.34], "O54": [9.97, 10.06, 1.77], "O58": [7.12, 5.01, 10.51], "O60": [5.81, 6.21, 7.49], "O62": [4.41, 3.73, 10.55], "O63": [6.91, 9.01, 2.43], "O65": [1.09, 6.93, 9.15], "O66": [7.72, 8.16, 5.49], "O68": [5.96, 9.07, 7.67], "O70": [7.38, 6.39, 2.97], "O72": [1.19, 9.72, 5.1], "O74": [8.66, 7.55, 11.65], "O79": [1.39, 9.64, 8.18], "O82": [4.31, 9.98, 1.64], "O84": [1.72, 8.17, 2.82], "O87": [3.73, 8.15, 6.7], "Zn93": [5.11, 4.53, 7.0], "Zn96": [2.76, 5.15, 8.39], "Zn97": [6.53, 1.23, 7.58], "Zn98": [9.64, 8.68, 5.39], "Zn102": [3.72, 8.44, 2.9], "Zn103": [3.79, 6.74, 5.25], "Ta105": [0.57, 9.43, 3.36]}}]}